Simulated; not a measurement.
{"formula": "VCr2C", "space_group": "Cmcm", "property": "dilute substitutional solute", "of": {"solute": "Ge"}, "method": {"name": "r²SCAN supercell, relaxed in a fixed cell and corrected for its strain", "program": "dft", "known_error": "In pure non-magnetic metals, plain r²SCAN missed 22 measured heats of solution by 0.13 eV on average and up to 0.5, 32 changes of volume by 0.6 Å³ and up to 3.8, with transition metals' the worst, and 18 bindings with a vacancy by 0.07 eV and up to 0.2, and all three heats at saturation were 0.3 to 0.7 eV too high; no compound was checked."}, "notes": ["One atom of Ge took the place of one of V or Cr or C in a supercell of 96 atoms that repeats every 10.6 Å, and the atoms were relaxed in the fixed cell. Each of three unlike sites was calculated.", "The remaining notes are on the crystal's structure and ground state.", "r²SCAN puts the magnetic metals Cr, Fe and Co too low in energy beside many of their compounds, so one that has been made can seem unstable, most of all where that element is among its competing phases."], "structure": {"cell": {"a": 2.883, "b": 8.332, "c": 6.569}, "sites": [["V", "4c", 0, 0.0552, 0.25], ["Cr", "8f", 0, 0.3499, 0.0568], ["C", "4c", 0, 0.7604, 0.25]], "relaxed_in": "r²SCAN", "starting_structure": "a calculated one from the Alexandria database"}, "values": {"replaces": "V", "heat_of_solution_from_its_element_eV": 0.94, "chemical_potential_of_the_replaced_atom_for_that_heat_from_its_element_eV": -1.2, "heat_of_solution_at_saturation_eV": 1.13, "change_of_volume_Å3_per_solute_atom": 1.8}, "ground_state": {"method": "r²SCAN", "program": "dft", "energy_above_hull_meV_per_atom": 199, "magnetic_order": "none"}, "notes_on_the_results": {"notes": ["Its heat of solution on V is 0.94 eV, counted from Ge (space group Fd-3m). By these energies the host lies above a mixture of other phases, and so can't grow in equilibrium. The conditions that those would set stand in for its growth, with a chemical potential, counted from the element at 0 K, of −1.20 eV for V. The heat would be 1.56 eV on Cr and 2.50 eV on C. At saturation the heat on V is 1.13 eV, with chemical potentials, counted from the elements at 0 K, of −0.19 eV for Ge and −1.20 eV for V, in equilibrium with elemental Cr, solid Cr₃C₂ from the Materials Project, solid V₆C₅ from the Materials Project and solid Cr₃GeC from the Materials Project. The higher the heat at saturation, the less dissolves. The host lies 199 meV per atom above its competing phases of other formulas, and is taken as level with them for the chemical potentials, which is a convention: setting them by the host and some of those phases could move a heat by many times that much.", "With the Ge on V, relaxing moves the nearest atoms: 3 C by 0.19 Å outwards on average; 8 Cr by 0.01 Å inwards. The Ge stays on the site, and as nearest neighbours has 3 C at 2.45 to 2.62 Å, 10 Cr at 2.55 to 2.81 Å and 2 V at 2.84 Å. By the cell's stress and the host's bulk modulus, each atom of Ge would swell the crystal by 1.8 Å³, or 18% of a mean atom's volume. This state has no moments, and no run started with one on the solute.", "On Cr the Ge would change the volume by +3.2 Å³, and has 3 C at 2.29 to 2.53 Å, 4 Cr at 2.41 to 2.53 Å and 4 V at 2.55 to 2.60 Å. On C it would change the volume by +12.0 Å³, and has 6 Cr at 2.27 to 2.35 Å and 3 V at 2.42 to 2.53 Å.", "No site between the atoms was calculated. Each cell was relaxed again after the Ge had been pushed 0.3 Å off its place, so that no symmetry could hold it. That gained no more than 0.02 eV. A lower form may still have been missed. Zero-point motion and the entropy of vibrations are left out."]}, "run_times": {"this_property": ["Choice of a supercell: 2 s on 16 vCPUs (Intel Xeon).", "r²SCAN single point, 9 runs: from 28 s (8 atoms, 2,304 k-points) to 4.0 min (96 atoms, 192 k-points) on 16 vCPUs, summing to 19 min.", "r²SCAN relaxation in a fixed cell, 9 runs (96 atoms, 16 k-points): from 37 s to 3.1 min (both of those: 5 steps) on 16 vCPUs, summing to 13 min.", "Together these used 8.5 vCPU-hours.", "Its runs, timed or not, include those on the perfect crystal, but not any shared ones behind its elements' energies and its competing phases."]}}